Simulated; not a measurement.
{"formula": "GaZrF5", "space_group": "P2_1/c", "property": "band gap under pressure", "method": {"name": "r²SCAN, from cells of slightly less and more volume with the shape and atoms relaxed, at 0 K", "program": "dft", "known_error": "In our tests of r²SCAN on nine mostly stiff crystals without moments, the gap's dE/d ln V was on average 1.0 eV from the measured one and its dE/dP 7 meV per GPa, though a soft crystal's error per GPa can be many times that."}, "notes": ["The remaining notes are on the crystal's structure and ground state.", "The gap of a halide in r²SCAN is typically 25 to 35% too narrow, by our tests."], "caution": "The crystal's structure or ground state is in some doubt; see the notes after the results.", "structure": {"cell": {"a": 6.698, "b": 8.001, "c": 7.87, "beta": 108.39}, "sites": [["Ga", "4e", 0.0295, 0.0984, 0.3353], ["Zr", "4e", 0.4911, 0.6607, 0.6622], ["F", "4e", 0.1843, 0.7084, 0.6405], ["F", "4e", 0.2017, 0.2236, 0.715], ["F", "4e", 0.3118, -0.002, 0.9516], ["F", "4e", 0.4816, 0.5632, 0.2054], ["F", "4e", 0.4983, 0.213, 0.5628]], "relaxed_in": "r²SCAN", "starting_structure": "a guess, made by putting other elements into another crystal's structure, and relaxing or resizing it with learned potentials"}, "values": {"gap_slope_with_pressure_meV_per_GPa": -129, "gap_slope_with_log_volume_eV": 4.09, "least_direct_gap_slope_with_log_volume_eV": 3.82, "hydrostatic_bulk_modulus_GPa": 31.8}, "ground_state": {"method": "r²SCAN", "program": "dft", "energy_above_hull_meV_per_atom": 90, "band_gap_eV": 3.57, "magnetic_order": "none"}, "notes_on_the_results": {"notes": ["With 2% less and more volume (steps of 0.02 in ln V), and the shape and atoms relaxed, the pressure changes by +0.68 and −0.60 GPa, which is a bulk modulus of 31.8 GPa. Each 1% of volume changes a by 0.59%, b by 0.14% and c by 0.06%, and the angles too.", "The r²SCAN gap changes by −78 meV when squeezed and by +85 meV when stretched, so dE/d ln V is 4.09 eV and dE/dP is −128.6 meV per GPa.", "The least direct gap changes by −74 meV when squeezed and by +79 meV when stretched, so its dE/d ln V is 3.82 eV and its dE/dP is −120.0 meV per GPa.", "The remaining notes are on the crystal's structure and ground state.", "The crystal's relaxation moved far from the starting structure."]}, "run_times": {"this_property": ["r²SCAN relaxation in a fixed cell, 9 runs (28 atoms, 120 k-points): from 35 s (3 steps) to 92 s (7 steps) on 16 vCPUs (Intel Xeon), summing to 9.1 min.", "r²SCAN single point with band energies, 3 runs (28 atoms, 24 k-points, bands at 40 k-points): 11 to 19 s each on 16 vCPUs (Intel Xeon), summing to 43 s.", "Together these used 2.6 vCPU-hours."]}}